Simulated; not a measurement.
{"formula": "BaBi2O4", "space_group": "C2/m", "property": "dielectric response", "method": {"name": "r²SCAN perturbation theory for the field, and r²SCAN+rVV10 finite displacements for the vibrations, at 0 K", "program": "dft", "known_error": "In our tests of r²SCAN on salts of Pb or Bi, without spin–orbit coupling, the static permittivity was typically 17% from the measured one and up to 68% (12 crystals), and no electronic permittivity under 10 was compared with a measurement."}, "notes": ["The indices and the reflectance, at normal incidence, hold well below the gap and above the vibrations, and the polarisability is by Clausius and Mossotti's relation. A single permittivity is a mean over directions, and the single index and the reflectance follow from the mean electronic permittivity. The principal indices are listed lowest first, and the birefringence is their spread.", "Tensors have x along a and y in the plane of a and b, and a Born tensor is that of the atom at its site's listed position, with a row for each direction of the field. An element's sites are numbered in the structure's order.", "The listed frequencies are harmonic, at Γ and transverse, with each degenerate set given once. Stability away from Γ wasn't calculated.", "The remaining notes are on the crystal's structure and ground state.", "Without spin–orbit coupling, a wide gap in r²SCAN+rVV10 of an oxide of Bi is typically within about 10% of the measured edge of absorption.", "With spin–orbit coupling a gap in r²SCAN+rVV10 is usually too narrow, so it needn't be nearer the real one than the gap without."], "caution": "The crystal's structure or ground state is in some doubt; see the notes after the results.", "values": {"static_permittivity": 19.5, "electronic_permittivity": 4.69, "ionic_permittivity": 14.8, "refractive_index": 2.17, "principal_refractive_indices": [2.078, 2.12, 2.295], "birefringence": 0.217, "reflectance_below_the_gap": 0.136, "electronic_polarisability_Å3_per_formula_unit": 17.4, "static_permittivity_tensor": [[9.66, 0, 0.52], [0, 37.7, 0], [0.52, 0, 11.0]], "electronic_permittivity_tensor": [[4.33, 0, 0.05], [0, 5.27, 0], [0.05, 0, 4.48]], "born_charges_e": [{"site": "Ba", "mean": 2.85, "tensor": [[3.11, 0, 0.15], [0, 2.84, 0], [0.09, 0, 2.59]]}, {"site": "Bi1", "mean": 3.5, "tensor": [[2.85, 0, -0.34], [0, 4.81, 0], [-0.53, 0, 2.82]]}, {"site": "Bi2", "mean": 3.42, "tensor": [[2.48, 0, 0.53], [0, 4.6, 0], [0.65, 0, 3.18]]}, {"site": "O1", "mean": -2.62, "tensor": [[-1.37, 0, 0.35], [0, -4.24, 0], [0.12, 0, -2.25]]}, {"site": "O2", "mean": -2.2, "tensor": [[-3.04, 0, -0.29], [0, -1.82, 0], [0.32, 0, -1.74]]}, {"site": "O3", "mean": -2.3, "tensor": [[-2.85, 0, -0.47], [0, -1.89, 0], [-0.97, 0, -2.17]]}, {"site": "O4", "mean": -2.64, "tensor": [[-1.18, 0, 0.07], [0, -4.29, 0], [0.31, 0, -2.44]]}], "infrared_active_frequencies_cm-1": [61, 74, 83, 99, 117, 139, 176, 187, 209, 223, 252, 304, 324, 464, 488, 493, 584, 613], "permittivity_that_each_adds": [0.05, 0.47, 0.0, 0.42, 1.01, 0.08, 0.04, 10.2, 0.88, 0.35, 0.1, 0.05, 0.23, 0.32, 0.0, 0.19, 0.35, 0.05], "other_optical_frequencies_cm-1": [38, 44, 59, 68, 72, 102, 113, 133, 141, 167, 188, 198, 237, 254, 304, 313, 457, 488, 494, 585, 662], "highest_polar_longitudinal_frequency_cm-1": 673}, "structure": {"cell": {"a": 19.615, "b": 4.425, "c": 6.076, "beta": 91.65}, "sites": [["Ba", "4i", 0.232, 0, 0.2672], ["Bi", "4i", 0.0993, 0, 0.8142], ["Bi", "4i", 0.4296, 0, 0.736], ["O", "4i", 0.0843, 0, 0.165], ["O", "4i", 0.2022, 0, 0.8403], ["O", "4i", 0.3367, 0, 0.5785], ["O", "4i", 0.4033, 0, 0.0739]], "relaxed_in": "r²SCAN+rVV10", "starting_structure": "a calculated one, made by putting other elements into a structure from the Materials Project or the Crystallography Open Database and relaxing it with the learned potential PET-OMat"}, "ground_state": {"method": "r²SCAN+rVV10", "program": "dft", "energy_above_hull_meV_per_atom": 0, "magnetic_order": "none"}, "notes_on_the_results": {"notes": ["Light that passes straight through the layers has indices of 2.116 and 2.295, which differ by 0.179.", "Of the 14.8 that the ions add to the mean permittivity, 10.2 comes from the vibration at 187 cm⁻¹ (kinetic energy 90% O). The lowest vibration that adds 0.1 or more is at 74 cm⁻¹ (58% Bi and 39% Ba), and adds 0.47. The polar vibrations' mean frequency, weighted by what each adds and taken over inverse squares, is 166 cm⁻¹.", "The lowest optical vibration's kinetic energy is 88% Bi, and the highest one's 94% O.", "The structure's symmetry forbids piezoelectricity.", "The remaining notes are on the crystal's structure and ground state.", "The crystal's relaxation moved far from the starting structure."]}, "run_times": {"this_property": ["r²SCAN+rVV10 finite-difference Γ-point phonons with their ground state (14 atoms, 36 k-points): 18 min on 16 vCPUs (Intel Xeon).", "r²SCAN DFPT permittivity and Born charges with their ground state (14 atoms, 36 k-points, 240-point k-mesh for the field's response in a reduced basis): 5.7 min on 16 vCPUs (Intel Xeon).", "Together these used 6.3 vCPU-hours."]}}